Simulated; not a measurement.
{"series": "Interstitial Ag at the dislocations of ZnTe", "what_changes": "the dislocation", "about": "These values are gathered from the members' own records, and the series may have further members that aren't given here. A pair of members is compared in the methods that have both. The methods disagree on it if two put it in opposite orders, each by more than any stated margin, and it's otherwise too close to tell if one is within that margin. Signs are counted likewise. A percentage is null where the mean size is within the margin. Agreement between methods doesn't show that they're right.", "quantities": [{"quantity": "the binding energy at the best place found, with the Fermi level at mid-gap unless a note says otherwise, in eV (positive for attraction)", "methods_and_checks": ["Plane-wave PAW DFT, on periodic arrays of dislocations 1 to 4 nm apart. r²SCAN relaxed the structures, and the other methods are single points. This kind of calculation missed its small check against measurements. In Si, r²SCAN binds neutral O 44% and neutral B 90% more strongly than measured, and neutral Au 53% more weakly, though measurements average over sites. A weaker check of sites, mostly against images of nitride alloys, passed with 9 of 10: in eight cases in GaN, AlN and diamond (four from one experiment) r²SCAN puts the solute on the observed side of the core, as its size alone would, and in GaN it picks the dislocation that gathers more Al, but not the one that gathers more Mg. Binding energies in other hosts, and the charge levels, are unchecked."], "members": [{"member": "30° Shockley partial (Te core)", "note": "Its charge is +1 at the core and +1 in the perfect crystal. Its record lists doubts.", "r²SCAN": 1.21, "HSE06": 1.28, "dielectric-dependent r²SCAN hybrid": 1.28}, {"member": "30° Shockley partial (Zn core)", "note": "Its charge is −1 at the core and +1 in the perfect crystal. Its record lists doubts.", "r²SCAN": 0.51, "HSE06": 0.27, "dielectric-dependent r²SCAN hybrid": 0.43}, {"member": "perfect screw dislocation (glide set)", "note": "Its charge is +1 at the core and +1 in the perfect crystal. Its record lists doubts.", "r²SCAN": 0.83, "HSE06": 0.84, "dielectric-dependent r²SCAN hybrid": 0.86}], "agreement": {"margin": 0.03, "all methods": {"on_each_member's_sign": {"agree": 3, "disagree": 0}, "on_each_pair's_order": {"agree": 3, "disagree": 0}}, "HSE06 against r²SCAN": {"on_each_member's_sign": {"agree": 3, "disagree": 0}, "on_each_pair's_order": {"agree": 3, "disagree": 0}, "mean_difference": -0.0533, "mean_absolute_difference_as_percent_of_the_mean_size": 12.5, "mean_absolute_difference_in_changes_between_members_as_percent_of_their_mean_size": 44.3}, "dielectric-dependent r²SCAN hybrid against r²SCAN": {"on_each_member's_sign": {"agree": 3, "disagree": 0}, "on_each_pair's_order": {"agree": 3, "disagree": 0}, "mean_difference": 0.00667, "mean_absolute_difference_as_percent_of_the_mean_size": 7.1, "mean_absolute_difference_in_changes_between_members_as_percent_of_their_mean_size": 21.4}}}]}